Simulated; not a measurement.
{"formula": "Gd2Pt", "space_group": "Pnma", "property": "Mössbauer parameters", "of": {"nucleus": "155Gd"}, "method": {"name": "r²SCAN", "program": "dft", "known_error": "In our tests its isomer shifts missed 17 measured ones by 0.02 mm/s on average, of a range of 0.7."}, "notes": ["The parameters are for atoms at rest. Velocities are for the γ ray of 86.5 keV. The coupling is eQVzz, for the ground level's tabulated quadrupole moment Q of +1270 mb (Stone, IAEA, INDC(NDS)-0833, 2021). A site's number counts its element's sites in the structure's order.", "The isomer shift is against a source in SmPd₃, from the density at the nucleus by a straight line that is fitted to the measured shifts of 17 sites. Thirteen of those sites are in closely related silicides, and none is in an oxide. In our tests on three metals, Vzz was 0.4 to 1.6 times the measured one.", "Spin–orbit coupling is left out, which can move the gradients at and beside Gd and Pt. In our tests it moved some heavy elements' by next to nothing, and Bi's in Bi₂Se₃ by over half.", "The gradients are those of the magnetic state, whose order, uneven filling of the orbitals or slight distortion can give a site a gradient or an asymmetry that the structure's symmetry forbids.", "Where the asymmetry is near 1, the signs and Vzz's axis say little.", "The remaining notes are on the crystal's structure and ground state.", "r²SCAN can choose the wrong magnetic order in a metal."], "caution": "The crystal's structure or ground state is in some doubt; see the notes after the results.", "structure": {"cell": {"a": 7.17, "b": 4.851, "c": 8.87}, "sites": [["Gd", "4c", 0.0086, 0.25, 0.1671], ["Gd", "4c", 0.1453, 0.25, 0.5855], ["Pt", "4c", 0.2443, 0.25, 0.9079]], "relaxed_in": "r²SCAN", "starting_structure": "a measured one from the Crystallography Open Database"}, "values": {"sites": {"Gd1": {"isomer_shift_mm_per_s": 0.12, "quadrupole_coupling_mm_per_s": -1.54, "Vzz_1e21_V_per_m2": -3.49, "asymmetry": 0.91, "Vzz_axis": "at 44° to its shortest bond (to Pt)"}, "Gd2": {"isomer_shift_mm_per_s": 0.03, "quadrupole_coupling_mm_per_s": -2.97, "Vzz_1e21_V_per_m2": -6.75, "asymmetry": 0.69, "Vzz_axis": "towards a neighbouring Pt"}}, "mean_isomer_shift_mm_per_s": 0.08}, "ground_state": {"method": "r²SCAN", "program": "dft", "energy_above_hull_meV_per_atom": 10, "magnetic_order": "ferromagnetic", "kind_of_order_is_decided_in_this_method": false}, "notes_on_the_results": {"notes": ["No hyperfine field is given, since in our tests at Eu and Gd its contact part was 3 to 8 times the whole measured field.", "The remaining notes are on the crystal's structure and ground state.", "The magnetic order is undecided, since the lowest states are too close to rank with confidence."]}, "run_times": {"this_property": ["r²SCAN single point with electric field gradients, 2 runs (12 atoms, spin-polarised): 71 s (280 k-points) and 2.2 min (630 k-points) on 16 vCPUs (AMD EPYC)."]}}